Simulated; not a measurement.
{"material": "Cu(111) on ZrO₂-ended BaZrO₃(001) (cubic perovskite structure)", "family": "metal films on oxides and halides", "design": {"metal": "Cu(111)", "substrate": "BaZrO3(001):ZrO2"}, "interface": "Cu(111) on ZrO₂-ended BaZrO₃(001) (cubic perovskite structure)", "metal_structure": "fcc", "model": "A clean film on a clean face, at 0 K. It is strained to a common cell with at least six of its atoms to a layer, and never to a smaller one or a multiple of that, even where the two lattices match, so it usually meets the face at many different sites. The work of adhesion is the work to part them, or twice the metal's surface energy if that is less. The contact angle follows from it by the Young–Dupré equation.", "method": "r²SCAN+rVV10 with PAW at 450 eV, in the DFT code. The learned potential PET-MAD searched for the face's reconstruction and the film's placing, and DFT relaxed the lowest that it found, with the ceramic's lower half held and the film's outer layers rigid. There is no dipole correction. Each material's crystal and surface energy, and an insulator's band edges, were calculated once beforehand, and aren't among this design's timed runs.", "check_against_measurements": {"summary": "The work of adhesion was compared with published wetting, mostly read at second hand (Harding 1970, Ogino 1973, Li 1992, Gladkikh 2015, and others). Nearly all is of liquid drops, whose works were divided by 0.78, the median ratio of the liquids' measured tensions to the calculated surface energies. On 46 pairs, changes were 0.73 J/m² off, against 0.84 for predicting none, but changes of substrate alone were no better than predicting none, and Fe, Co and Ni on silica came out about 1 J/m² too low. So the least change is supported only for a change of metal. A single contact angle, fitted to all pairs, does better, at 0.60. Pairs that reacted in the laboratory were left out, though some are allowed here, such as Ti on MgO. The angle was not scored, and the height and the barrier are unchecked. Three pairs that were found later, on Y₂O₃ and BaTiO₃, were missed by 0.4 to 0.6 J/m², and leave those figures nearly as they are. Only 16 of the listed crystals were compared, so the rest are unchecked, as are films of Sb, Bi and compounds.", "properties": {"work of adhesion": {"bar": "missed, with an error in a change of 0.73 J/m² where at most 0.45 was allowed, and 73% of signs right where 80% were needed", "least_change_taken_as_resolved": "0.8 J/m²"}}, "failed": {"a work of adhesion's change between two substrates": "an error in a change of 0.68 J/m², against a bar of 0.45 and 0.60 for predicting no change"}}, "work_of_adhesion_J_per_m2": 1.09, "work_to_part_J_per_m2": 1.09, "work_to_part_before_sides_relax_J_per_m2": 1.4, "work_to_part_by_PET_MAD_J_per_m2": 0.78, "contact_angle_degrees": 114, "metal_surface_energy_J_per_m2": 1.85, "ceramic_surface_energy_mean_of_both_faces_J_per_m2": 1.36, "first_layer_above_highest_ceramic_atom_angstrom": 2.35, "first_layer_to_nearest_ceramic_atom": {"Cu–Ba": {"least_angstrom": 4.52, "mean_angstrom": 4.84}, "Cu–O": {"least_angstrom": 2.2, "mean_angstrom": 2.76}, "Cu–Zr": {"least_angstrom": 2.71, "mean_angstrom": 3.11}}, "area_angstrom2": 52.8, "film_principal_strains": [-0.0008, -0.0385], "angle_as_laid_between_film_shortest_in_plane_bond_and_face_shortest_repeat_degrees": 0.0, "k_mesh": [6, 2, 1], "electron_barrier_with_HSE06_edges_eV": 1.68, "ceramic_HSE06_gap_on_its_mesh_eV": 4.71, "barrier_range_over_the_middle_atoms_eV": 0.47, "barrier_definition": "The bulk's HSE06 conduction edge, lined up on the electrostatic potential at the slab's middle atoms, less the slab's r²SCAN+rVV10 Fermi level. The range is the span of those atoms' line-ups. That span is between single sites of a thin, relaxed slab, and isn't the mean's error. In 101 test designs the innermost atoms alone moved the mean by at most about 0.25 eV.", "bulk_HSE06_and_r2SCAN_edges_seconds_on_16_CPUs": 10, "structure_relaxed_by_PET_MAD": {"cell_angstrom": [[4.193, 0.0, 0.0], [0.0, 12.58, 0.0], [0.0, 0.0, 25.937]], "elements": ["Ba", "Ba", "Ba", "O", "O", "O", "Zr", "Zr", "Zr", "O", "O", "O", "O", "O", "O", "Ba", "Ba", "Ba", "O", "O", "O", "Zr", "Zr", "Zr", "O", "O", "O", "O", "O", "O", "Cu", "Cu", "Cu", "Cu", "Cu", "Cu", "Cu", "Cu", "Cu", "Cu", "Cu", "Cu", "Cu", "Cu", "Cu", "Cu", "Cu", "Cu", "Cu", "Cu", "Cu", "Cu", "Cu", "Cu", "Cu", "Cu", "Cu", "Cu", "Cu", "Cu", "Cu", "Cu", "Cu", "Cu", "Cu", "Cu", "Cu", "Cu", "Cu", "Cu"], "positions_angstrom": [[4.192, 12.576, 5.616], [4.192, 4.19, 5.616], [4.192, 8.383, 5.616], [2.098, 2.1, 5.5], [2.098, 6.294, 5.5], [2.098, 10.487, 5.5], [2.097, 2.097, 7.541], [2.097, 6.29, 7.541], [2.097, 10.483, 7.541], [0.0, 2.097, 7.541], [0.0, 6.29, 7.541], [0.0, 10.483, 7.541], [2.097, 0.0, 7.541], [2.097, 4.193, 7.541], [2.097, 8.387, 7.541], [0.0, 0.001, 9.686], [0.001, 4.207, 9.764], [0.001, 8.369, 9.763], [2.099, 2.196, 9.707], [2.099, 6.29, 9.745], [2.098, 10.384, 9.708], [2.097, 2.04, 11.734], [2.096, 6.288, 11.794], [2.097, 10.535, 11.734], [4.196, 2.114, 11.77], [4.196, 6.292, 11.658], [4.196, 10.461, 11.786], [2.096, -0.001, 11.432], [2.099, 4.169, 11.852], [2.098, 8.408, 11.847], [6.315, 6.283, 14.484], [4.218, 5.062, 14.202], [6.303, 8.733, 14.002], [4.218, 7.495, 14.18], [6.305, 11.318, 14.391], [4.204, 10.102, 13.963], [6.306, 13.825, 14.387], [4.217, 12.571, 14.277], [6.303, 16.409, 14.005], [4.206, 15.04, 13.964], [3.576, 6.282, 16.364], [5.631, 4.983, 16.349], [3.526, 8.814, 16.136], [5.63, 7.58, 16.348], [3.569, 11.295, 16.321], [5.62, 10.016, 16.264], [3.568, 13.846, 16.322], [5.645, 12.571, 16.384], [3.524, 16.326, 16.152], [5.618, 15.126, 16.259], [4.996, 6.281, 18.381], [2.899, 5.023, 18.381], [4.996, 8.797, 18.381], [2.899, 7.539, 18.381], [4.996, 11.313, 18.381], [2.899, 10.055, 18.381], [4.996, 13.829, 18.381], [2.899, 12.571, 18.381], [4.996, 16.345, 18.381], [2.899, 15.087, 18.381], [6.393, 6.281, 20.437], [4.297, 5.023, 20.437], [6.393, 8.797, 20.437], [4.297, 7.539, 20.437], [6.393, 11.313, 20.437], [4.297, 10.055, 20.437], [6.393, 13.829, 20.437], [4.297, 12.571, 20.437], [6.393, 16.345, 20.437], [4.297, 15.087, 20.437]]}, "structure_relaxed_by_DFT": {"cell_angstrom": [[4.193, 0.0, 0.0], [0.0, 12.58, 0.0], [0.0, 0.0, 25.937]], "elements": ["Ba", "Ba", "Ba", "O", "O", "O", "Zr", "Zr", "Zr", "O", "O", "O", "O", "O", "O", "Ba", "Ba", "Ba", "O", "O", "O", "Zr", "Zr", "Zr", "O", "O", "O", "O", "O", "O", "Cu", "Cu", "Cu", "Cu", "Cu", "Cu", "Cu", "Cu", "Cu", "Cu", "Cu", "Cu", "Cu", "Cu", "Cu", "Cu", "Cu", "Cu", "Cu", "Cu", "Cu", "Cu", "Cu", "Cu", "Cu", "Cu", "Cu", "Cu", "Cu", "Cu", "Cu", "Cu", "Cu", "Cu", "Cu", "Cu", "Cu", "Cu", "Cu", "Cu"], "positions_angstrom": [[4.192, 12.576, 5.616], [4.192, 4.19, 5.616], [4.192, 8.383, 5.616], [2.098, 2.1, 5.5], [2.098, 6.294, 5.5], [2.098, 10.487, 5.5], [2.097, 2.097, 7.541], [2.097, 6.29, 7.541], [2.097, 10.483, 7.541], [0.0, 2.097, 7.541], [0.0, 6.29, 7.541], [0.0, 10.483, 7.541], [2.097, 0.0, 7.541], [2.097, 4.193, 7.541], [2.097, 8.387, 7.541], [-0.004, -0.0, 9.682], [-0.004, 4.21, 9.763], [-0.004, 8.368, 9.763], [2.092, 2.21, 9.694], [2.092, 6.29, 9.729], [2.092, 10.369, 9.695], [2.091, 2.045, 11.705], [2.092, 6.288, 11.762], [2.091, 10.533, 11.706], [4.186, 2.11, 11.784], [4.187, 6.288, 11.644], [4.186, 10.467, 11.786], [2.091, -0.001, 11.402], [2.088, 4.17, 11.842], [2.088, 8.407, 11.843], [6.286, 6.282, 14.47], [4.19, 5.062, 14.2], [6.276, 8.737, 14.016], [4.191, 7.504, 14.204], [6.278, 11.325, 14.382], [4.183, 10.097, 13.976], [6.278, 13.819, 14.381], [4.188, 12.572, 14.272], [6.275, 16.408, 14.018], [4.183, 15.048, 13.976], [3.57, 6.281, 16.344], [5.627, 4.983, 16.327], [3.519, 8.814, 16.177], [5.626, 7.58, 16.328], [3.563, 11.296, 16.305], [5.613, 10.017, 16.254], [3.563, 13.847, 16.304], [5.641, 12.572, 16.371], [3.521, 16.329, 16.173], [5.614, 15.125, 16.256], [5.016, 6.281, 18.367], [2.919, 5.023, 18.367], [5.016, 8.797, 18.367], [2.919, 7.539, 18.367], [5.016, 11.313, 18.367], [2.919, 10.055, 18.367], [5.016, 13.829, 18.367], [2.919, 12.571, 18.367], [5.016, 16.345, 18.367], [2.919, 15.087, 18.367], [6.414, 6.281, 20.422], [4.317, 5.023, 20.422], [6.414, 8.797, 20.422], [4.317, 7.539, 20.422], [6.414, 11.313, 20.422], [4.317, 10.055, 20.422], [6.414, 13.829, 20.422], [4.317, 12.571, 20.422], [6.414, 16.345, 20.422], [4.317, 15.087, 20.422]]}, "run_times": ["search of a film's placings with PET-MAD (70 atoms): 61 s on 16 vCPUs (AMD EPYC).", "r²SCAN+rVV10 relaxation of a slab, 5 runs (30 to 70 atoms): 46 to 259 s each on 16 vCPUs (AMD EPYC, Intel Xeon).", "r²SCAN+rVV10 levels of a slab (70 atoms): 96 s on 16 vCPUs (AMD EPYC)."]}